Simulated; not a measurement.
{"formula": "Rb2Ti(PO4)2", "space_group": "P-3", "property": "electric field gradients and quadrupole couplings", "method": {"name": "r²SCAN", "program": "dft", "known_error": "In our tests on 74 crystals, 83 quadrupole couplings of various elements lay typically 10% from the measured ones, and within 25% four times in five, though small ones can be far off."}, "notes": ["The gradients are for atoms at rest. Vzz is the tensor's principal value of largest size. A coupling is the size of eQVzz/h, for the isotope's tabulated quadrupole moment Q (Stone, IAEA, INDC(NDS)-0833, 2021). A site's number counts its element's sites in the structure's order.", "The remaining notes are on the crystal's structure and ground state.", "In a wide-gap oxide of Ti, V, Nb, Ta, Mo or W, the gap in r²SCAN is typically 0 to 15% below the measured edge of absorption, by our tests."], "values": {"sites": {"Rb": {"Vzz_1e21_V_per_m2": -1.49, "asymmetry": 0.0, "isotope": "87Rb", "quadrupole_coupling_size_MHz": 4.79, "highest_NQR_line_MHz": 2.4}, "Ti": {"Vzz_1e21_V_per_m2": 1.07, "asymmetry": 0.0, "Vzz_axis": "along c", "isotope": "49Ti", "quadrupole_coupling_size_MHz": 6.37, "highest_NQR_line_MHz": 1.37}, "P": {"Vzz_1e21_V_per_m2": -2.57, "asymmetry": 0.0}, "O1": {"Vzz_1e21_V_per_m2": 7.94, "asymmetry": 0.0, "isotope": "17O", "quadrupole_coupling_size_MHz": 4.92, "highest_NQR_line_MHz": 1.47}, "O2": {"Vzz_1e21_V_per_m2": 9.43, "asymmetry": 0.1, "isotope": "17O", "quadrupole_coupling_size_MHz": 5.84, "highest_NQR_line_MHz": 1.75}}}, "structure": {"cell": {"a": 5.114, "c": 9.168}, "sites": [["Rb", "2d", "1/3", "2/3", 0.3479], ["Ti", "1a", 0, 0, 0], ["P", "2d", "1/3", "2/3", 0.8222], ["O", "2d", "1/3", "2/3", 0.6568], ["O", "6g", 0.0988, 0.3496, 0.8782]], "relaxed_in": "r²SCAN", "starting_structure": "a calculated one, made by putting other elements into a structure from the Materials Project or the Crystallography Open Database and relaxing it with the learned potential PET-OMat"}, "ground_state": {"method": "r²SCAN", "program": "dft", "energy_above_hull_meV_per_atom": 1, "magnetic_order": "none"}, "run_times": {"this_property": ["r²SCAN single point with electric field gradients (13 atoms, 243 k-points): 29 s on 4 vCPUs (Intel Xeon)."]}}